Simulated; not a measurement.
{"series": "Core levels of the products of the adsorption of light diatomic gases on bare C54-TiSi₂(001)", "what_changes": "the molecule", "about": "These values are gathered from the members' own records, and the series may have further members that aren't given here. A pair of members is compared in the methods that have both. The methods disagree on it if two put it in opposite orders, each by more than any stated margin, and it's otherwise too close to tell if one is within that margin. Signs are counted likewise. A percentage is null where the mean size is within the margin. Agreement between methods doesn't show that they're right.", "quantities": [{"quantity": "O 1s binding energy from the Fermi level, in eV", "methods_and_checks": ["Plane-wave PAW DFT in VASP 6.6.1, as the difference of total energies with and without a core hole, corrected on a surface for the hole's periodic images. Each functional takes the same structure, which r²SCAN+rVV10 in our DFT code relaxed, mostly from a learned potential's proposal. Each element's binding energies are tied to one measured line, so the functionals' agreement on their size shows little, and it's their changes between members that test them. The runs have a frozen core, and on our test molecules r²SCAN's 2p shifts of Al, Si, P and S were on average 6 to 7% larger than all-electron PySCF's, by up to 0.6 eV, and some metals' were off by as large a share or more. A small shift whose initial- and final-state parts nearly cancel can be off by a larger one. A member with unlike atoms of an element gives the sort that its note names. Unless the quantity names an element, that atom can be of another element from one member to the next, as the one that binds comes first. Outside metals each face has its own zero, its vacuum level, so a change of binding energy between faces includes that of their potentials, and spectra wouldn't show it as it stands. Members can differ in their site and coverage, and their own records have the known errors."], "members": [{"member": "NO", "note": "1s of O, bonded to 2 Si and Ti of the surface; its sort is unchecked against measurements", "r²SCAN": 531.5, "RPBE": 531.4, "PBEsol": 531.57}, {"member": "O2", "note": "1s of O, bonded to 2 Si and Ti of the surface; its sort is unchecked against measurements", "r²SCAN": 531.43, "RPBE": 531.34, "PBEsol": 531.54}], "agreement": {"margin": 0.1, "all methods": {"on_each_member's_sign": {"agree": 2, "disagree": 0}, "on_each_pair's_order": {"agree": 0, "disagree": 0, "too_close_to_tell": 1}}, "RPBE against r²SCAN": {"on_each_member's_sign": {"agree": 2, "disagree": 0}, "on_each_pair's_order": {"agree": 0, "disagree": 0, "too_close_to_tell": 1}, "mean_difference": -0.095, "mean_absolute_difference_as_percent_of_the_mean_size": 0.0, "mean_absolute_difference_in_changes_between_members_as_percent_of_their_mean_size": null}, "PBEsol against r²SCAN": {"on_each_member's_sign": {"agree": 2, "disagree": 0}, "on_each_pair's_order": {"agree": 0, "disagree": 0, "too_close_to_tell": 1}, "mean_difference": 0.09, "mean_absolute_difference_as_percent_of_the_mean_size": 0.0, "mean_absolute_difference_in_changes_between_members_as_percent_of_their_mean_size": null}}}, {"quantity": "shift from the substrate's own line, of a surface atom that the species has changed, in eV", "methods_and_checks": ["Plane-wave PAW DFT in VASP 6.6.1, as the difference of total energies with and without a core hole, corrected on a surface for the hole's periodic images. Each functional takes the same structure, which r²SCAN+rVV10 in our DFT code relaxed, mostly from a learned potential's proposal. Each element's binding energies are tied to one measured line, so the functionals' agreement on their size shows little, and it's their changes between members that test them. The runs have a frozen core, and on our test molecules r²SCAN's 2p shifts of Al, Si, P and S were on average 6 to 7% larger than all-electron PySCF's, by up to 0.6 eV, and some metals' were off by as large a share or more. A small shift whose initial- and final-state parts nearly cancel can be off by a larger one. A member with unlike atoms of an element gives the sort that its note names. Unless the quantity names an element, that atom can be of another element from one member to the next, as the one that binds comes first. Outside metals each face has its own zero, its vacuum level, so a change of binding energy between faces includes that of their potentials, and spectra wouldn't show it as it stands. Members can differ in their site and coverage, and their own records have the known errors."], "members": [{"member": "NO", "note": "2p3/2 of surface Si bonded to Si and 3 Ti, and to O and N of the species; its sort is unchecked against measurements", "r²SCAN": 1.35, "RPBE": 1.25, "PBEsol": 1.22}, {"member": "O2", "note": "2p3/2 of surface Si bonded to Si and Ti, and to 2 O of the species; its sort is unchecked against measurements", "r²SCAN": 1.44, "RPBE": 1.35, "PBEsol": 1.35}], "agreement": {"margin": 0.1, "all methods": {"on_each_member's_sign": {"agree": 2, "disagree": 0}, "on_each_pair's_order": {"agree": 0, "disagree": 0, "too_close_to_tell": 1}}, "RPBE against r²SCAN": {"on_each_member's_sign": {"agree": 2, "disagree": 0}, "on_each_pair's_order": {"agree": 0, "disagree": 0, "too_close_to_tell": 1}, "mean_difference": -0.095, "mean_absolute_difference_as_percent_of_the_mean_size": 6.8, "mean_absolute_difference_in_changes_between_members_as_percent_of_their_mean_size": null}, "PBEsol against r²SCAN": {"on_each_member's_sign": {"agree": 2, "disagree": 0}, "on_each_pair's_order": {"agree": 0, "disagree": 0, "too_close_to_tell": 1}, "mean_difference": -0.11, "mean_absolute_difference_as_percent_of_the_mean_size": 7.9, "mean_absolute_difference_in_changes_between_members_as_percent_of_their_mean_size": null}}}]}